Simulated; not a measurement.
{"formula": "AgCr2Se4", "space_group": "Fd-3m", "property": "lattice thermal conductivity", "of": {"temperature_K": 600}, "method": {"name": "the phonons' Boltzmann equation with three-phonon, four-phonon and isotope scattering but none by electrons or spins, and wave-like tunnelling between branches, on forces from r²SCAN", "program": "The DFT code, phono3py 4.13 and FourPhonon 1.3, with our own scripts for the force constants", "known_error": "In our test on six metals, against the lattice's part in published calculations that have the electrons' scattering, three came within 15% and three were about 2 to 4 times too high, and four carbides and nitrides that we checked for their high values were 4 to 9 times too high."}, "notes": ["The crystal is taken as perfectly ordered, and any mixing of its elements on one kind of site, as in a solid solution, would usually lower the conductivity, and greatly if their masses differ widely.", "The conductivity is a mean over directions, for the perfect lattice as it is at 0 K, whether or not that survives to this temperature.", "The force constants were fitted to the forces in 44 randomly displaced supercells, without the long-range forces of Born charges, which need a gap.", "The forces are those of the ferromagnetic state that was calculated, at 0 K. Heat that the spins carry is left out, and so is their scattering of phonons. That scattering would lower the lattice's part, above all where the spins are disordered.", "In r²SCAN the crystal has no gap, or one of under 0.1 eV. Heat that electrons carry, which is most of a good metal's, is left out, and so is their scattering of phonons. In our test, InAs, InSb and black phosphorus, whose calculated gaps are under 0.1 eV, came within 13% of their measured conductivities. Cu, TiC and θ-TaN came within 15% of the lattice's part in published calculations that have that scattering, but W was 4 times as high. Al was about 2 to 3.5 times as high as published even without it. TiN, HfN, TaC and NbC, which were checked for their high values, were 4 to 9 times as high as published lattice parts.", "The strongest bonds set the cubic forces' share, which says little of a loosely held atom.", "The carriers' medians are weighted by the heat that each mode carries, and that of the free path needn't be the product of the other two. These medians follow whichever modes still carry the heat, so more scattering can raise them.", "Branches are counted from the lowest at each wavevector.", "The phonons' mesh has 729 wavevectors, and a listed mode's share of the heat is that of all its equivalent wavevectors together. The modes nearest Γ also stand for the longer waves that the mesh misses, so their shares, and those of the lowest frequencies, depend on the mesh. The four-phonon rates are sampled at random, so the lifetime and share of a mode that is scattered mostly that way can be far off.", "Tunnelling between branches is in the conductivity, and is left out of the shares of the heat and of the medians.", "The heat capacity and the diffusivity too are the vibrations' alone.", "The supercells' electrons are smeared by 0.2 eV, which weakens any anomaly that comes from the Fermi surface.", "Wavevectors q are in the reciprocal axes of the conventional cell.", "The remaining notes are on the crystal's structure and ground state.", "Without a U, r²SCAN can turn an insulating sulfide or selenide with moments into a metal, as r²SCAN did GaV₄S₈ in our tests, though most such metals had no gap in HSE06 either.", "r²SCAN can give a metal moments that are too large, or that the real one lacks, and can choose the wrong order."], "caution": "Some of these results are doubtful; see the notes after them.", "structure": {"origin_choice": 2, "cell": {"a": 10.673}, "sites": [["Ag", "8a", 0.125, 0.125, 0.125], ["Cr", "16d", 0.5, 0.5, 0.5], ["Se", "32e", 0.2634, 0.2634, 0.2634]], "relaxed_in": "r²SCAN", "starting_structure": "a calculated one, made by putting other elements into a structure from the Materials Project or the Crystallography Open Database and relaxing it with the learned potential PET-OMat"}, "values": {"conductivity_W_per_m_K": 2.4, "isotopically_pure_conductivity_W_per_m_K": 2.4, "conductivity_in_100_nm_grains_W_per_m_K": 1.7, "frequency_below_which_heat_is_carried_in_100_nm_grains_cm-1": {"50%": 44, "90%": 121}, "percent_of_heat_by_the_lowest_three_branches_in_100_nm_grains": 71, "lattice_thermal_diffusivity_mm2_per_s": 1.3, "isochoric_heat_capacity_MJ_per_m3_K": 1.88, "heat_carriers": {"median_free_path_nm": 42, "median_speed_km_per_s": 1.7, "median_lifetime_ps": 13, "percent_of_heat_capacity_that_carries_half_the_heat": 0.75}, "frequency_below_which_heat_is_carried_cm-1": {"50%": 33, "90%": 104}, "percent_of_heat_by_frequency_cm-1": {"0 to 20": 19, "20 to 40": 41, "40 to 60": 20, "60 to 80": 4, "80 to 100": 6, "100 to 120": 4, "120 to 140": 3, "over 140": 4}, "percent_of_heat_by_branch": {"1": 23, "2": 30, "3": 26, "4": 2, "5": 1, "6": 0, "7 to 42": 17}, "modes_that_carry_the_most_heat": [{"branch": 3, "at": "q = (1/9, 1/9, 1/9)", "equivalent_wavevectors": 8, "frequency_cm-1": 25, "speed_km_per_s": 4.1, "lifetime_ps": 43, "percent_of_heat": 8.9}, {"branch": 3, "at": "q = (1/3, 1/9, 1/9)", "equivalent_wavevectors": 24, "frequency_cm-1": 45, "speed_km_per_s": 3.6, "lifetime_ps": 12, "percent_of_heat": 4.3}, {"branch": 1, "at": "q = (1/9, 1/9, 1/9)", "equivalent_wavevectors": 8, "frequency_cm-1": 10, "speed_km_per_s": 1.6, "lifetime_ps": 120, "percent_of_heat": 3.8}, {"branch": 2, "at": "q = (1/9, 1/9, 1/9)", "equivalent_wavevectors": 8, "frequency_cm-1": 10, "speed_km_per_s": 1.6, "lifetime_ps": 120, "percent_of_heat": 3.8}, {"branch": 3, "at": "q = (2/9, 0, 0)", "equivalent_wavevectors": 6, "frequency_cm-1": 27, "speed_km_per_s": 3.8, "lifetime_ps": 28, "percent_of_heat": 3.6}, {"branch": 3, "at": "q = (2/9, 2/9, 0)", "equivalent_wavevectors": 12, "frequency_cm-1": 39, "speed_km_per_s": 3.7, "lifetime_ps": 16, "percent_of_heat": 3.1}, {"branch": 2, "at": "q = (2/9, 2/9, 0)", "equivalent_wavevectors": 12, "frequency_cm-1": 19, "speed_km_per_s": 1.9, "lifetime_ps": 57, "percent_of_heat": 3.1}, {"branch": 2, "at": "q = (1/3, 1/9, 1/9)", "equivalent_wavevectors": 24, "frequency_cm-1": 21, "speed_km_per_s": 1.7, "lifetime_ps": 37, "percent_of_heat": 2.9}], "heat_capacity_weighted_anharmonic_linewidth_percent_of_frequency": 2.7, "cubic_forces_at_classical_thermal_displacements_percent_of_harmonic": 29, "four_phonon_percent_of_heat_carrying_phonons_scattering": 16, "tunnelling_percent_of_conductivity": 9}, "ground_state": {"method": "r²SCAN", "program": "dft", "energy_above_hull_meV_per_atom": 0, "magnetic_order": "ferromagnetic"}, "notes_on_the_results": {"notes": ["Its phonons live so long that scattering by electrons, which is left out, may well dominate. So the conductivity may be several times too high, and fall too fast with temperature.", "The conductivity would be 18% higher without four-phonon scattering, and 1% lower in the relaxation-time approximation.", "Our own correction for the longest sound waves, which phono3py's mesh samples poorly, gives 12% of the conductivity.", "The grains' walls are taken to scatter every phonon. The conductivity in grains includes 0.22 W/(m K) of tunnelling, which was calculated again with the walls' scattering added to the modes' widths.", "Tunnelling isn't calculated again for the mean values without four-phonon scattering and with one isotope of each element, but is held at 0.22 W/(m K).", "By the fitted force constants, the lowest optical mode at Γ is 75 cm⁻¹, with 47% of its kinetic energy on Ag, 40% on Se and 13% on Cr; and the lowest mode of the waves that double the cell, at L, is 36 cm⁻¹, moving the atoms mostly across the wavevector, with 61% of its kinetic energy on Se, 20% on Cr and 19% on Ag. Under 40 cm⁻¹ the fit can be off by tens of cm⁻¹, and can hide a weak instability. A mode can be low because its atoms are heavy, so these shares needn't show which atom is held most loosely.", "A separate calculation of its harmonic spectrum, by frozen waves, found no imaginary mode at its own wavevectors."]}, "run_times": {"this_property": ["Drawing of randomly displaced supercells: 1 s on 4 vCPUs (AMD EPYC).", "r²SCAN single point, 48 runs (spin-polarised): from 52 s (42 atoms, 24 k-points) to 2.9 min (70 atoms, 30 k-points) on 16 vCPUs (AMD EPYC), summing to 85 min.", "phono3py and FourPhonon, phonon Boltzmann transport with three-phonon scattering and randomly sampled four-phonon processes, after a fit of force constants to given forces (14 atoms, 729 three-phonon q-points): 1.7 min on 16 vCPUs (AMD EPYC).", "Together these used 23 vCPU-hours."]}}